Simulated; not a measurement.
{"formula": "SrLaAg3", "space_group": "Cmcm", "property": "electric field gradients and quadrupole couplings", "method": {"name": "r²SCAN", "program": "dft", "known_error": "In our tests on 74 crystals, none a known magnet or with a U, 83 quadrupole couplings lay typically 10% from the measured ones, but small ones can be far off, and in four salts with nearly degenerate d orbitals Fe's Mössbauer splittings were mostly 1.6 to 3 times too large."}, "notes": ["The gradients are for atoms at rest. Vzz is the tensor's principal value of largest size. A coupling is the size of eQVzz/h, for the isotope's tabulated quadrupole moment Q (Stone, IAEA, INDC(NDS)-0833, 2021). A site's number counts its element's sites in the structure's order.", "The gradients are those of the magnetic state, whose order, uneven filling of the orbitals or slight distortion can give a site a gradient or an asymmetry that the structure's symmetry forbids. Where it makes a site's atoms differ, the largest is given. An NQR line leaves out the hyperfine field of that order, which would split it.", "The remaining notes are on the crystal's structure and ground state.", "r²SCAN can give a metal moments that are too large, or that the real one lacks, and can choose the wrong order."], "caution": "Some of these results are doubtful; see the notes after them.", "structure": {"cell": {"a": 4.087, "b": 29.144, "c": 4.647}, "sites": [["Sr", "4c", 0, 0.0717, 0.25], ["La", "4c", 0, 0.794, 0.25], ["Ag", "4c", 0, 0.381, 0.25], ["Ag", "4c", 0, 0.4753, 0.25], ["Ag", "4c", 0, 0.6742, 0.25]], "relaxed_in": "r²SCAN", "starting_structure": "a calculated one from the Alexandria database"}, "values": {"sites": {"Sr": {"Vzz_1e21_V_per_m2": -0.85, "asymmetry": 0.65, "isotope": "87Sr", "quadrupole_coupling_size_MHz": 6.26, "highest_NQR_line_MHz": 1.01}, "La": {"Vzz_1e21_V_per_m2": -0.55, "asymmetry": 0.86, "Vzz_axis": "along b (towards a neighbouring Ag)", "isotope": "139La", "quadrupole_coupling_size_MHz": 2.76, "highest_NQR_line_MHz": 0.545}, "Ag1": {"Vzz_1e21_V_per_m2": 9.05, "asymmetry": 0.24}, "Ag2": {"Vzz_1e21_V_per_m2": 7.41, "asymmetry": 0.21}, "Ag3": {"Vzz_1e21_V_per_m2": 9.74, "asymmetry": 0.6}}}, "ground_state": {"method": "r²SCAN", "program": "dft", "energy_above_hull_meV_per_atom": 35, "magnetic_order": "ferromagnetic", "kind_of_order_is_decided_in_this_method": false}, "notes_on_the_results": {"notes": ["At Sr, Ag1, Ag2 and Ag3, a coarser mesh of k-points may change the gradient by up to a quarter, or by 0.04 × 10²¹ V/m² where it is small.", "Where the asymmetry is near 1, Vzz's sign and axis say little.", "The remaining notes are on the crystal's structure and ground state.", "The magnetic order is undecided, since a rougher run with opposed spins, which are slight within the atomic spheres, ended near or below parallel spins and wasn't followed up."]}, "run_times": {"this_property": ["r²SCAN single point with electric field gradients, 2 runs (10 atoms, spin-polarised): 53 s (880 k-points) and 2.8 min (1,440 k-points) on 16 vCPUs (AMD EPYC)."]}}